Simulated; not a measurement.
{"material": "amorphous SiO₂/largely crystalline HfO₂ with an oxide layer of 50% Ra and 50% Zr", "family": "dipole layers between amorphous silica and largely crystalline hafnia", "design": {"dopant": "Zr", "codopant": "Ra", "share": 50}, "added_cations_1e14_per_cm2": {"Ra": 3.63, "Zr": 3.63}, "method": "Learned potentials made this structure. NEP89 quenched the two films, and PET-MAD relaxed them, and then, with every mass set to 25 u, melted the middle of the stack at 5000 K, held it at 3200 K for 4.5 ps, cooled it to 1400 K in 9 ps and then to 100 K, and relaxed it. r²SCAN at 500 eV (PAW, Γ point, dipole correction) then relaxed it for up to 12 steps, towards 0.12 eV/Å. Atoms tagged 0 stayed where the potentials put them, and those tagged 2 moved as one body. The undoped stacks' and crystalline oxides' values were calculated beforehand in the DFT code, with the same PAW files. A threshold shift is the vacuum step of a blank, which is the same stack with a layer of HfO₂, less this stack's.", "check_against_measurements": "This method missed its check: for six elements, differences between mean shifts were 0.32 V off, where 0.25 was allowed and predicting no change gives 0.44. That supports a large change's direction, and not its size. The other quantities are unchecked. No measured shift was compared for Ra. No measured shift was compared for Zr.", "limits": "There is no silicon channel, gate metal or fixed charge, and the layer was put at the interface by hand. The potentials have no explicit long-range electrostatics. PET-MAD's energies favour large dipoles more than r²SCAN's do, so it probably exaggerates differences between layers. The slab's free faces can set its gap. The melt's height is fixed by an assumed volume for each oxide, which the added thickness mostly repeats.", "note": "This is one small glass. Its step scatters from glass to glass by 0.6 to 1.2 V, depending on the layer, so only the mean of many is a prediction. A state's shares are as the DFT code divides it among the atoms, and another division would give other shares.", "zero_of_the_shifts": "The blank only adds HfO₂ to HfO₂, which should shift nothing, yet its vacuum step lies 0.26 ± 0.05 V from that of the stack with no layer, for an unknown cause. So the zero of these shifts is unsure by about that much, and those from the blank were mostly more negative than the measured ones.", "threshold_shift_of_all_cells_V": {"mean": -0.737, "standard_error": 0.071, "cells": 128, "mean_from_the_stack_with_no_layer": -0.472}, "r2SCAN": {"vacuum_step_hafnia_less_silica_eV": -0.659, "slab_gap_eV": 4.171, "highest_filled_state_shares": {"O": 0.95, "Si": 0.0, "Hf": 0.03, "Zr": 0.02, "Ra": 0.0}, "lowest_empty_state_shares": {"O": 0.39, "Si": 0.0, "Hf": 0.6, "Zr": 0.0, "Ra": 0.01}, "threshold_shift_V": -1.001, "largest_force_left_eV_per_angstrom": 0.096, "dopants": {"Ra": {"effective_coordination_number": 6.61, "oxygen_bond_angstrom": 2.846, "share_of_its_oxygens_on_Si": 0.08, "share_of_its_oxygens_on_Hf": 0.88}, "Zr": {"effective_coordination_number": 4.41, "oxygen_bond_angstrom": 2.027, "share_of_its_oxygens_on_Si": 0.31, "share_of_its_oxygens_on_Hf": 0.5}}, "Si_O_Si_bridges": 47, "oxygens_on_one_Si": 3, "O_O_bonds": 0}, "structure_from_the_learned_potentials": {"cell_angstrom": [10.5, 10.5, 30.0], "elements": "O O O O O O Si O O O O Si O Si O O O O O O Si Si O O O Si O O Si Si O O Si O O O Si Si O O O Si O Si O Si O O O O O Si Si Si O O Si Si O Si O Si O Si O O O Si O O O Si O Hf Hf O O Hf O Hf Hf O O Hf O O Hf O O O O O Hf Hf Hf O O O O O O Hf O Hf O O O Hf O Hf O Hf Hf Hf O O Hf O O O O O O Hf O O O O O O O O Hf O O O Hf Hf O O Hf Hf O O O O Zr O Zr O Ra Zr O O O Ra O O O O O Zr Ra Ra", "tags": "01110010100100101010101110010100001011001011010001100111001001001101110112221122112222222111111122212222122211122111112121111222112112212122211111111111111111111111", "positions_angstrom": [[5.513, 0.102, 5.703], [9.729, 0.586, 9.971], [0.114, 6.38, 12.35], [6.365, 7.032, 10.304], [1.048, 9.253, 6.467], [4.401, 6.578, 8.591], [4.34, 3.601, 9.863], [0.268, 1.223, 5.662], [5.902, 0.973, 12.725], [9.171, 1.807, 7.648], [7.974, 6.078, 5.534], [5.148, 2.421, 12.514], [6.774, 4.021, 6.512], [9.333, 6.546, 8.276], [8.279, 0.287, 12.099], [2.059, 8.61, 8.78], [9.713, 8.739, 11.167], [5.366, 3.629, 8.594], [9.452, 6.53, 9.894], [2.837, 3.448, 9.154], [5.151, 7.667, 9.472], [8.251, 4.642, 6.312], [4.358, 4.866, 10.937], [8.116, 6.884, 12.173], [5.925, 3.886, 12.681], [6.03, 10.327, 8.717], [4.247, 4.987, 6.549], [6.423, 0.207, 10.22], [10.263, 1.562, 8.8], [2.567, 8.729, 10.268], [8.074, 7.434, 7.721], [4.642, 2.486, 6.295], [9.298, 1.867, 6.028], [9.106, 3.44, 5.59], [0.321, 0.351, 12.381], [2.879, 0.58, 6.202], [6.749, 10.463, 11.775], [1.627, 6.129, 11.769], [4.71, 0.629, 8.176], [7.489, 8.835, 5.607], [4.174, 2.354, 13.799], [4.408, 0.924, 6.586], [1.848, 7.545, 11.058], [1.856, 0.74, 11.871], [7.22, 0.104, 7.664], [4.61, 5.156, 12.569], [5.75, 8.758, 8.48], [9.016, 5.047, 7.702], [2.831, 7.26, 6.646], [1.86, 2.279, 11.379], [2.231, 10.242, 10.675], [1.318, 0.357, 6.582], [1.547, 7.996, 7.373], [1.578, 3.377, 10.196], [2.926, 5.878, 12.744], [1.45, 4.84, 10.834], [7.268, 7.373, 6.287], [4.265, 6.544, 6.969], [6.44, 8.943, 12.172], [5.257, 3.793, 6.981], [1.049, 0.831, 8.119], [6.639, 7.389, 11.844], [5.643, 7.14, 6.327], [7.098, 10.354, 6.052], [4.649, 2.39, 10.95], [4.15, 8.45, 10.479], [0.276, 7.023, 7.655], [9.633, 10.326, 11.382], [5.504, 6.59, 12.702], [0.221, 2.973, 9.447], [8.124, 0.929, 5.39], [9.516, 7.145, 11.397], [3.886, 5.445, 18.57], [0.336, 1.932, 24.179], [0.336, 7.186, 24.178], [5.589, 3.085, 24.601], [5.498, 0.651, 16.283], [3.694, 5.797, 20.516], [9.09, 8.336, 24.602], [9.087, 9.771, 23.074], [0.137, 0.89, 20.449], [9.234, 9.809, 21.044], [2.081, 8.334, 24.604], [7.336, 7.188, 24.183], [7.336, 0.682, 22.593], [3.835, 0.682, 22.591], [2.086, 4.52, 23.081], [5.587, 8.336, 24.61], [9.087, 5.894, 24.551], [5.553, 4.349, 20.806], [3.454, 8.756, 18.461], [4.93, 8.961, 14.579], [7.395, 0.065, 20.234], [9.777, 7.155, 15.352], [7.386, 3.281, 20.396], [7.288, 8.74, 19.531], [7.34, 3.408, 22.786], [3.836, 5.933, 22.596], [0.339, 5.925, 22.598], [5.458, 9.984, 20.953], [0.338, 3.399, 22.789], [3.836, 7.184, 24.182], [5.583, 0.644, 24.548], [2.085, 9.769, 23.072], [8.801, 1.766, 20.399], [0.336, 8.649, 22.779], [2.089, 5.892, 24.552], [5.588, 4.525, 23.077], [7.454, 3.613, 18.433], [6.62, 1.919, 17.344], [8.811, 4.494, 20.985], [5.586, 9.773, 23.078], [9.09, 4.523, 23.08], [7.371, 7.066, 20.593], [6.264, 1.639, 19.593], [5.147, 7.307, 20.599], [9.628, 9.97, 17.217], [7.066, 6.108, 18.974], [2.084, 3.081, 24.609], [4.92, 3.064, 17.637], [3.837, 3.407, 22.792], [8.412, 5.783, 14.774], [9.355, 7.161, 20.6], [3.814, 8.839, 20.38], [3.637, 6.931, 16.223], [9.085, 0.642, 24.546], [3.837, 8.656, 22.793], [0.336, 0.675, 22.594], [2.409, 7.371, 20.762], [2.213, 8.338, 14.205], [7.335, 5.934, 22.598], [7.934, 0.395, 17.997], [5.767, 4.888, 18.093], [9.087, 3.084, 24.606], [5.584, 5.894, 24.55], [1.971, 9.936, 20.921], [7.337, 1.938, 24.175], [0.441, 8.26, 20.37], [7.335, 8.656, 22.791], [2.085, 0.639, 24.545], [3.835, 1.934, 24.177], [2.051, 7.625, 17.247], [0.12, 9.905, 19.003], [0.846, 8.944, 16.46], [7.088, 3.036, 15.697], [2.302, 4.449, 20.944], [3.811, 7.336, 14.332], [0.867, 7.183, 18.765], [4.236, 0.372, 14.72], [10.172, 0.598, 15.732], [0.12, 4.682, 19.239], [0.998, 9.998, 14.598], [2.632, 0.329, 13.185], [4.552, 5.079, 14.254], [8.728, 8.264, 16.648], [6.035, 8.43, 17.143], [1.13, 2.182, 19.442], [10.052, 8.62, 14.114], [0.859, 6.21, 16.2], [6.074, 5.679, 16.349], [2.611, 0.544, 15.709], [6.774, 4.697, 14.78], [3.649, 2.06, 20.178], [2.865, 3.627, 15.925]]}, "structure_after_r2SCAN": {"cell_angstrom": [10.5, 10.5, 30.0], "elements": "O O O O O O Si O O O O Si O Si O O O O O O Si Si O O O Si O O Si Si O O Si O O O Si Si O O O Si O Si O Si O O O O O Si Si Si O O Si Si O Si O Si O Si O O O Si O O O Si O Hf Hf O O Hf O Hf Hf O O Hf O O Hf O O O O O Hf Hf Hf O O O O O O Hf O Hf O O O Hf O Hf O Hf Hf Hf O O Hf O O O O O O Hf O O O O O O O O Hf O O O Hf Hf O O Hf Hf O O O O Zr O Zr O Ra Zr O O O Ra O O O O O Zr Ra Ra", "tags": "01110010100100101010101110010100001011001011010001100111001001001101110112221122112222222111111122212222122211122111112121111222112112212122211111111111111111111111", "positions_angstrom": [[5.513, 0.102, 5.703], [9.706, 0.581, 9.951], [0.054, 6.361, 12.313], [6.348, 7.065, 10.317], [1.048, 9.253, 6.467], [4.401, 6.578, 8.591], [4.334, 3.616, 9.874], [0.268, 1.223, 5.662], [5.86, 1.019, 12.725], [9.171, 1.807, 7.648], [7.974, 6.078, 5.534], [5.051, 2.433, 12.563], [6.774, 4.021, 6.512], [9.333, 6.546, 8.276], [8.224, 0.326, 12.077], [2.059, 8.61, 8.78], [9.628, 8.739, 11.147], [5.366, 3.629, 8.594], [9.411, 6.53, 9.889], [2.837, 3.448, 9.154], [5.134, 7.678, 9.48], [8.251, 4.642, 6.312], [4.342, 4.898, 10.921], [8.055, 6.874, 12.187], [5.808, 3.909, 12.737], [6.03, 10.327, 8.717], [4.247, 4.987, 6.549], [6.384, 0.206, 10.225], [10.263, 1.562, 8.8], [2.535, 8.73, 10.279], [8.074, 7.434, 7.721], [4.642, 2.486, 6.295], [9.298, 1.867, 6.028], [9.106, 3.44, 5.59], [0.236, 0.332, 12.376], [2.879, 0.58, 6.202], [6.689, 10.492, 11.797], [1.559, 6.126, 11.735], [4.71, 0.629, 8.176], [7.489, 8.835, 5.607], [4.054, 2.358, 13.82], [4.408, 0.924, 6.586], [1.792, 7.532, 11.014], [1.777, 0.73, 11.902], [7.22, 0.104, 7.664], [4.547, 5.194, 12.574], [5.75, 8.758, 8.48], [9.016, 5.047, 7.702], [2.831, 7.26, 6.646], [1.792, 2.263, 11.374], [2.184, 10.228, 10.711], [1.318, 0.357, 6.582], [1.547, 7.996, 7.373], [1.567, 3.368, 10.186], [2.845, 5.86, 12.706], [1.403, 4.833, 10.801], [7.268, 7.373, 6.287], [4.265, 6.544, 6.969], [6.402, 8.968, 12.204], [5.257, 3.793, 6.981], [1.049, 0.831, 8.119], [6.583, 7.409, 11.872], [5.643, 7.14, 6.327], [7.098, 10.354, 6.052], [4.603, 2.413, 10.972], [4.119, 8.457, 10.476], [0.276, 7.023, 7.655], [9.564, 10.326, 11.368], [5.408, 6.637, 12.679], [0.215, 2.978, 9.415], [8.124, 0.929, 5.39], [9.446, 7.144, 11.404], [3.3, 5.569, 18.602], [-0.272, 2.037, 24.267], [-0.271, 7.292, 24.265], [4.981, 3.19, 24.689], [5.192, 0.653, 16.398], [3.103, 5.856, 20.59], [8.482, 8.441, 24.69], [8.479, 9.877, 23.161], [-0.418, 0.909, 20.529], [8.64, 9.884, 21.124], [1.473, 8.439, 24.691], [6.728, 7.293, 24.27], [6.728, 0.788, 22.681], [3.228, 0.787, 22.679], [1.478, 4.626, 23.168], [4.979, 8.441, 24.698], [8.479, 5.999, 24.639], [4.95, 4.427, 20.864], [3.006, 8.723, 18.566], [4.67, 9.021, 14.58], [6.83, 0.14, 20.339], [9.521, 7.186, 15.495], [6.823, 3.332, 20.533], [6.682, 8.832, 19.646], [6.732, 3.514, 22.874], [3.228, 6.039, 22.683], [-0.268, 6.03, 22.686], [4.868, 10.105, 21.054], [-0.27, 3.504, 22.876], [3.228, 7.29, 24.27], [4.976, 0.75, 24.635], [1.477, 9.875, 23.16], [8.24, 1.848, 20.525], [-0.272, 8.754, 22.867], [1.481, 5.997, 24.64], [4.98, 4.63, 23.164], [6.93, 3.733, 18.589], [6.202, 1.98, 17.456], [8.175, 4.617, 21.077], [4.978, 9.878, 23.166], [8.482, 4.628, 23.168], [6.807, 7.142, 20.68], [5.737, 1.688, 19.608], [4.575, 7.374, 20.763], [9.243, 10.004, 17.255], [6.465, 6.257, 19.04], [1.476, 3.186, 24.697], [4.474, 3.146, 17.605], [3.229, 3.513, 22.879], [8.149, 5.814, 14.927], [8.79, 7.237, 20.634], [3.283, 8.905, 20.491], [3.256, 6.955, 16.182], [8.477, 0.747, 24.634], [3.229, 8.761, 22.881], [-0.272, 0.78, 22.682], [1.862, 7.46, 20.877], [1.944, 8.283, 14.025], [6.727, 6.04, 22.686], [7.589, 0.474, 18.047], [5.233, 4.946, 18.199], [8.479, 3.189, 24.694], [4.977, 5.999, 24.638], [1.381, 10.016, 21.018], [6.729, 2.044, 24.263], [-0.081, 8.271, 20.421], [6.728, 8.761, 22.879], [1.477, 0.745, 24.632], [3.227, 2.04, 24.264], [1.716, 7.529, 17.396], [-0.366, 9.902, 19.076], [0.504, 8.801, 16.498], [6.859, 3.033, 15.838], [1.7, 4.559, 21.027], [3.583, 7.396, 14.321], [0.394, 7.176, 18.844], [3.978, 0.415, 14.817], [9.888, 0.513, 15.72], [-0.547, 4.707, 19.225], [0.753, 9.91, 14.657], [2.515, 0.35, 13.231], [4.429, 5.154, 14.256], [8.376, 8.313, 16.7], [5.7, 8.463, 17.2], [0.53, 2.227, 19.552], [9.799, 8.536, 14.142], [0.56, 6.093, 16.308], [5.699, 5.652, 16.458], [2.33, 0.314, 15.777], [6.53, 4.703, 14.944], [3.093, 2.168, 20.236], [2.551, 4.048, 15.864]]}, "run_times": ["melt and quench of 2 cells with the learned potential PET-MAD, 64 runs (164 atoms): 1,951 to 5,797 s each on 4 vCPUs (AMD EPYC, Intel Xeon).", "r²SCAN relaxation, 128 runs (164 atoms): 260 to 1,866 s each on 16 vCPUs (AMD EPYC, Intel Xeon).", "HSE06 single point, 4 runs (164 atoms): 632 to 1,075 s each on 16 vCPUs (AMD EPYC, Intel Xeon)."]}